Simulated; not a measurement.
{"formula": "Na3SbO3", "space_group": "I-43m", "property": "lattice thermal conductivity", "of": {"temperature_K": 300}, "method": {"name": "the phonons' Boltzmann equation with three-phonon, four-phonon and isotope scattering, and wave-like tunnelling between branches, on forces from r²SCAN", "program": "The DFT code, phono3py 4.13 and FourPhonon 1.3, with our own scripts for the force constants and the isotopes' scattering", "known_error": "In our test of r²SCAN near 300 K on 44 crystals that are bonded in three dimensions, it lay typically 13% above single crystals' measured values and 50% above polycrystals', and one in ten was off by a factor of 2. Our tests used an earlier version of our scripts."}, "notes": ["The crystal is taken as perfectly ordered, and any mixing of its elements on one kind of site, as in a solid solution, would usually lower the conductivity, and greatly if their masses differ widely.", "The conductivity is a mean over directions, for the perfect lattice as it is at 0 K, whether or not that survives to this temperature.", "The force constants were fitted to the forces in 46 randomly displaced supercells, with Born charges found by perturbation theory with r²SCAN.", "The strongest bonds set the cubic forces' share, which says little of a loosely held atom.", "The carriers' medians are weighted by the heat that each mode carries, and that of the free path needn't be the product of the other two. These medians follow whichever modes still carry the heat, so more scattering can raise them.", "Branches are counted from the lowest at each wavevector.", "The phonons' mesh has 125 wavevectors, and a listed mode's share of the heat is that of all its equivalent wavevectors together. The modes nearest Γ also stand for the longer waves that the mesh misses, so their shares, and those of the lowest frequencies, depend on the mesh.", "Tunnelling between branches is in the conductivity, and is left out of the shares of the heat and of the medians.", "Wavevectors q are in the reciprocal axes of the conventional cell.", "The values leave out spin–orbit coupling.", "The remaining notes are on the crystal's structure and ground state.", "The gap in r²SCAN is typically 20 to 30% too narrow, by our tests."], "structure": {"cell": {"a": 9.465}, "sites": [["Na", "24g", 0.1216, 0.1216, 0.3972], ["Sb", "8c", 0.3547, 0.3547, 0.3547], ["O", "24g", 0.1304, 0.1304, 0.6486]], "relaxed_in": "r²SCAN", "starting_structure": "a calculated one from the Materials Project"}, "values": {"conductivity_W_per_m_K": 3.0, "isotopically_pure_conductivity_W_per_m_K": 3.0, "conductivity_in_100_nm_grains_W_per_m_K": 2.0, "frequency_below_which_heat_is_carried_in_100_nm_grains_cm-1": {"50%": 48, "90%": 134}, "percent_of_heat_by_the_lowest_three_branches_in_100_nm_grains": 79, "lattice_thermal_diffusivity_mm2_per_s": 1.3, "isochoric_heat_capacity_MJ_per_m3_K": 2.32, "heat_carriers": {"median_free_path_nm": null, "median_speed_km_per_s": 2.7, "median_lifetime_ps": null, "percent_of_heat_capacity_that_carries_half_the_heat": null}, "frequency_below_which_heat_is_carried_cm-1": {"50%": 42, "90%": 86}, "percent_of_heat_by_frequency_cm-1": {"0 to 40": 45, "40 to 60": 35, "60 to 80": 9, "80 to 100": 3, "100 to 120": 1, "120 to 140": 1, "140 to 160": 0, "160 to 180": 0, "180 to 200": 1, "over 200": 4}, "percent_of_heat_by_branch": {"1": 43, "2": 21, "3": 23, "4": 1, "5": 1, "6": 1, "7 to 84": 10}, "modes_that_carry_the_most_heat": [{"branch": 1, "at": "q = (1/5, 1/5, 0)", "equivalent_wavevectors": 12, "frequency_cm-1": 29, "speed_km_per_s": 2.9, "lifetime_ps": null, "percent_of_heat": null}, {"branch": 3, "at": "q = (1/5, 1/5, 0)", "equivalent_wavevectors": 12, "frequency_cm-1": 47, "speed_km_per_s": 4.4, "lifetime_ps": null, "percent_of_heat": null}, {"branch": 1, "at": "q = (2/5, 0, 0)", "equivalent_wavevectors": 6, "frequency_cm-1": 40, "speed_km_per_s": 2.6, "lifetime_ps": null, "percent_of_heat": null}, {"branch": 2, "at": "q = (2/5, 0, 0)", "equivalent_wavevectors": 6, "frequency_cm-1": 40, "speed_km_per_s": 2.6, "lifetime_ps": null, "percent_of_heat": null}, {"branch": 2, "at": "q = (1/5, 1/5, 0)", "equivalent_wavevectors": 12, "frequency_cm-1": 29, "speed_km_per_s": 2.9, "lifetime_ps": null, "percent_of_heat": null}, {"branch": 1, "at": "q = (2/5, 1/5, 1/5)", "equivalent_wavevectors": 24, "frequency_cm-1": 48, "speed_km_per_s": 2.3, "lifetime_ps": null, "percent_of_heat": null}, {"branch": 3, "at": "q = (2/5, 1/5, 1/5)", "equivalent_wavevectors": 24, "frequency_cm-1": 76, "speed_km_per_s": 2.9, "lifetime_ps": null, "percent_of_heat": null}, {"branch": 2, "at": "q = (2/5, 1/5, 1/5)", "equivalent_wavevectors": 24, "frequency_cm-1": 50, "speed_km_per_s": 2.6, "lifetime_ps": null, "percent_of_heat": null}], "heat_capacity_weighted_anharmonic_linewidth_percent_of_frequency": 2.8, "cubic_forces_at_classical_thermal_displacements_percent_of_harmonic": 21, "four_phonon_percent_of_heat_carrying_phonons_scattering": 6, "tunnelling_percent_of_conductivity": 13}, "ground_state": {"method": "r²SCAN", "program": "dft", "energy_above_hull_meV_per_atom": 0, "magnetic_order": "none"}, "notes_on_the_results": {"notes": ["The isotopes' scattering is by Tamura's formula, with each atom's density of modes from our own sum over 11,904 wavevectors, in place of phono3py's widths. The Boltzmann equation's time includes two further solutions that were made as checks.", "The conductivity may not be converged, since the mesh of phonons has only 125 wavevectors.", "In a piezoelectric crystal single modes' lifetimes are sensitive to the dynamical quadrupoles, which are left out. So the listed modes have no lifetimes or shares of the heat, and only the speed is given for the carriers.", "The conductivity would be 6% higher without four-phonon scattering, and unchanged in the relaxation-time approximation.", "Our own correction for the longest sound waves, which phono3py's mesh samples poorly, gives 22% of the conductivity.", "The grains' walls are taken to scatter every phonon. The conductivity in grains includes 0.39 W/(m K) of tunnelling, which was calculated again with the walls' scattering added to the modes' widths.", "Tunnelling isn't calculated again for the mean values without four-phonon scattering and with one isotope of each element, but is held at 0.39 W/(m K).", "By the fitted force constants, the lowest optical mode at Γ is 88 cm⁻¹, with 79% of its kinetic energy on Sb and 15% on O; and the lowest mode of the waves that double the cell, at N, is 65 cm⁻¹, moving the atoms mostly across the wavevector, with 56% of its kinetic energy on Sb, 28% on Na and 16% on O. A mode can be low because its atoms are heavy, so these shares needn't show which atom is held most loosely.", "A separate calculation of its harmonic spectrum, by frozen waves, found no imaginary mode at its own wavevectors."]}, "run_times": {"this_property": ["Drawing of randomly displaced supercells: 3 s on 4 vCPUs (AMD EPYC).", "r²SCAN single point, 46 runs: from 10 s (84 atoms, 4 k-points) to 52 s (140 atoms, 2×2×2 k-mesh) on 16 vCPUs, summing to 14 min.", "r²SCAN single point, 4 runs: from 20 s to 30 s (both of those: 84 atoms, 2 k-points) on 4 vCPUs (AMD EPYC), summing to 97 s.", "r²SCAN DFPT permittivity and Born charges with their ground state (28 atoms, 3×3×3 k-mesh, further k-points of its own for the field's response): 16 s on 16 vCPUs (AMD EPYC).", "phono3py and FourPhonon, phonon Boltzmann transport with three-phonon scattering and randomly sampled four-phonon processes, after a fit of force constants to given forces (28 atoms, 125 three-phonon q-points): 2.8 min on 16 vCPUs (Intel Xeon).", "Together these used 4.7 vCPU-hours."]}}